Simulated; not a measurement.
{"formula": "C5H5AgClN3O3", "space_group": "P2_12_12", "property": "point defect", "of": {"defect": "Cl vacancy"}, "method": {"name": "r²SCAN+rVV10 supercell at one k-point, searched from several starting structures in PBEsol, corrected for its size, and set against HSE06's band edges", "program": "VASP 6.6.1, with our DFT code for the band edges and the permittivity, and pydefect 0.10.1 for the correction", "known_error": "Seven anion vacancies' levels were 0.6 eV from measured ones on average; formation energies were 0.5 eV off for Schottky and Frenkel pairs, nearly all in halides, and a like calculation of neutral oxygen vacancies was 0.8 eV off."}, "notes": ["The remaining notes are on the crystal's structure and ground state.", "r²SCAN+rVV10 puts Cu's and Ag's filled d levels too high, so such a compound's gap is typically 0.6 to 1.1 eV too narrow, and can close."], "caution": "Some of these results are doubtful; see the notes after them.", "structure": {"cell": {"a": 7.677, "b": 13.062, "c": 8.171}, "sites": [["Ag", "4c", 0.1007, 0.2337, 0.2965], ["C", "4c", 0.085, 0.6528, 0.009], ["C", "4c", 0.1618, 0.5817, 0.2548], ["C", "4c", 0.1869, 0.5847, 0.9178], ["C", "4c", 0.2238, 0.0101, 0.9927], ["C", "4c", 0.2357, 0.0094, 0.8235], ["O", "4c", 0.1268, 0.3969, 0.5315], ["O", "4c", 0.1245, 0.9058, 0.3423], ["O", "4c", 0.1791, 0.7773, 0.5021], ["N", "4c", 0.0718, 0.6521, 0.1702], ["N", "4c", 0.2061, 0.5954, 0.7494], ["N", "4c", 0.2272, 0.86, 0.4376], ["H", "4c", 0.0949, 0.6162, 0.6902], ["H", "4c", 0.1461, 0.5834, 0.3861], ["H", "4c", 0.1465, 0.9537, 0.0575], ["H", "4c", 0.1678, 0.9517, 0.7526], ["H", "4c", 0.2599, 0.5314, 0.698], ["Cl", "4c", 0.0298, 0.2536, 0.9042]], "relaxed_in": "r²SCAN+rVV10", "starting_structure": "a measured one from the Crystallography Open Database"}, "values": {"stable_charges": null, "transition_levels": null, "formation_energy_with_fermi_level_at_valence_band_top_eV": null, "formation_energy_with_fermi_level_in_mid_gap_eV": null}, "ground_state": {"method": "r²SCAN+rVV10", "program": "our DFT code", "energy_above_hull_meV_per_atom": 459, "magnetic_order": "none"}, "notes_on_the_results": {"notes": ["Charges from +3 to −1 were calculated, in a supercell of 144 atoms whose images lie 11.2 Å apart. There, at one mean-value k-point, away from Γ, VASP relaxed five defect structures with PBEsol, and then, with r²SCAN+rVV10, the best at each charge that the defect held. A relaxation stops, often at its first step in the second functional, once it is predicted to gain under 4 meV more in the first or 8 meV in the second, and that gain is counted. One that runs out of steps may have up to 50 meV left. The size correction (after Kumagai and Oba) uses a static permittivity taken as 4.1 to 4.6 by axis. In our DFT code's perturbation theory with r²SCAN a polar vibration is too near zero in frequency to fix the permittivity, and that vibration is taken as real and very soft.", "The band edges are HSE06's, by our DFT code, 3.7 eV apart. Aligned by the mean electrostatic potential, HSE06's valence-band top lies 0.61 eV below r²SCAN+rVV10's, and its conduction-band bottom 0.43 eV above r²SCAN+rVV10's, whose gap is 2.68 eV with the supercell's settings. Unless it is said below, a deep level stays put while those edges move, so its depth changes by that edge's shift.", "The defect's levels aren't settled, since at a charge of +1 a run didn't finish or didn't settle.", "The study goes on without counting those runs of the defect, so none of the numbers below is settled. That leaves no calculated state at a charge of +1, though one there may be stable. It may lie far lower, so any formation energy below may be far too high, and any charge beyond those that were calculated is a guess. As the Fermi level rises through the gap, the defect's charge goes from 0 to −1. (0/−1) lies 2.76 eV above the valence-band top and 0.96 eV below the conduction-band bottom.", "At a charge of 0, with one unpaired electron and 64% of the atoms' spin on one C, its nearest C (at first 1.73 Å away) moves about 0.05 Å outwards. At a charge of −1, its nearest C (at first 1.73 Å away) moves about 0.2 Å inwards.", "Formation energy, not settled: 1.72 eV with the Fermi level in mid-gap (1.72 eV at the valence-band top and 0.76 eV at the conduction-band bottom), with a chemical potential, counted from the element at 0 K, of −1.35 eV for Cl, in equilibrium with elemental Ag, elemental C, solid AgCl from the Materials Project, solid CO₂ from the Materials Project and solid C₃H₃O₃N₃ from the Materials Project. By these energies the crystal can't form from Cl₂, H₂, N₂ and O₂ at 1000 K and 1 bar (−1.20 eV for Cl, −0.71 eV for H, −1.03 eV for N and −1.10 eV for O), so, of the growths that its competing phases allow, the one that needs the least of those gases is taken, whether or not it is the best. These energies put the crystal 459 meV per atom above its competing phases of other formulas, so it is taken as level with them, which narrows the chemical potentials' range or fixes them.", "At a charge of −1 the defect can capture a hole from the valence-band top, which frees 2.76 eV. Its luminescence isn't settled, since its levels aren't, so these numbers are only for information. The atoms then move, by 3.5 amu^½ Å in mass-weighted distance, and give 0.75 eV to phonons, so the emission peaks at 2.02 eV. Of that relaxation, 0.19 eV is the correction for the cell's size, mostly for the ions' polarisation beyond it. The motion and its forces are only those within the cell. By the forces that set off that motion, the phonons' mean energy is 116 meV, and so the Huang–Rhys factor is 6.5. That makes the band 0.69 eV wide at half its height in the cold, and 0.70 eV at 300 K. The two states' parabolas cross 1.4 eV up, which is the classical barrier to capture without light. Any error in HSE06's gap passes into these energies.", "At a charge of +1 at least one starting structure didn't settle, or rearranged the whole cell, and is left out.", "The remaining notes are on the crystal's structure and ground state.", "Its volume ends 5% smaller than in the measured structure from which it began. The calculation leaves out thermal and zero-point expansion."]}, "run_times": {"this_property": ["Our DFT code, r²SCAN single point, 2 runs (72 atoms): 15 s (18 k-points) and 33 s (75 k-points) on 16 vCPUs (AMD EPYC).", "Our DFT code, r²SCAN single point with band energies, 4 runs (72 atoms): from 19 s (18 k-points, bands at 7 k-points) to 28 s (18 k-points, bands at 20 k-points) on 16 vCPUs (AMD EPYC), summing to 1.7 min.", "Our DFT code, HSE06 single point with band energies (72 atoms, 8 k-points, bands at 3 k-points): 4.2 min on 32 vCPUs (AMD EPYC).", "Our DFT code, r²SCAN DFPT Γ-point phonons, permittivity and Born charges with their ground state (72 atoms, 18 k-points, further k-points of its own for the field's response): 9.2 min on 16 vCPUs (AMD EPYC).", "pydefect, finite-size charge corrections, 4 runs: 2 to 3 s each on 4 vCPUs, summing to 11 s.", "Its runs, timed or not, include those on the perfect crystal, and any on an element, but not those behind its hull of competing phases."]}}